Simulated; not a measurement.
{"step": "(CH3)3CNH* → (CH3)3CN* + H*", "face": "W(110)", "about": "Part of a network of reactions for the thermal atomic layer deposition of W on itself. The slab was cut from the crystal at rev-vdW-DF2's lattice (a = 3.172 Å), and is 6.7 Å thick, with its lowest 50% of atoms held. In rev-vdW-DF2's tests of this slab with Cl, CO and an adatom, a finer k-mesh than the energies' moved an energy of adsorption by up to 0.04 eV (2.1%), a wider cell (where the site was the same) by 0.010 eV (0.5%), and more held layers by 0.02 eV (0.8%), where the percentages are of those energies' mean size.", "method": "Plane-wave PAW DFT in our DFT code. rev-vdW-DF2 made the structures and vibrations, from starts that learned potentials proposed, and r²SCAN+rVV10, optB88-vdW and RPBE are single points on those structures. optB88-vdW is close kin to rev-vdW-DF2, so their agreement shows little, and RPBE has no dispersion, so it binds large fragments too weakly. A star marks what is adsorbed. Each fragment is alone in its cell on a clean face, where a film that grows is crowded and rough. Energies are electronic, with no zero-point energy unless they say so. The slab is W64, with its lowest 32 atoms held, in a cell of 1.14 nm² by 25 Å, with a dipole correction. Its k-mesh is 3×3 for structures and 3×3 for energies, which are extrapolated from a Gaussian smearing of 0.2 eV. Each energy had a search for lower electronic states. rev-vdW-DF2's also tested for a magnet, and the other methods have spin only where it found one. Wavenumbers are with the slab held still, so by the reduced mass the stretch of a bond to one of its atoms is too low, by up to about half where that atom is much the lighter. Reactants and products are each at their lowest found, and apart, from runs that aren't among those timed here. Atoms count as bonded within 1.22 times the sum of their covalent radii plus 0.1 Å, and hollows of different stacking aren't told apart.", "search": "The learned potential PET-MAD began 18 scans and 40 guesses with the bonds half made, and refined the lowest, which it also tried at 24 other places. Another learned potential climbed from 32 copies of the lowest tops. DFT tried 2 of the lowest paths, and a lower one may exist. Moves between sites and conformers are taken to be faster than the step. One calculator jumped between all these structures, which is the likely cause of any warning on its trajectory's energy.", "known_errors": ["Against 15 barriers of small molecules on Ru, Rh, Ir and NiAl, derived from measurements (three are those of functionals that match molecular beams, one of them RPBE), the mean absolute error was 0.41 eV (46% of the mean size) in rev-vdW-DF2, 0.50 (55%) in r²SCAN+rVV10, 0.35 (39%) in optB88-vdW and 0.16 (18%) in RPBE. On average rev-vdW-DF2 put the 7 from the gas 0.56 eV (77%) too low, the 5 splittings on the surface 0.29 eV (31%) too low and the 3 recombinations 0.28 eV (22%) too high. In rev-vdW-DF2, 29 differences between them of over 0.2 eV (0.87 on average) were 58% off, and 86% had the right sign. So rev-vdW-DF2 missed our pass mark (0.2 eV and 25%, with differences under 50% off and 85% right in sign). RPBE met it. Trends between faces are barely tested. No measured case had a halogen, a precursor or a large ligand, or was on Mo or a silicide.", "A random 162 steps were searched again on PET-MAD alone, about three times as hard and from another seed. In rev-vdW-DF2 its top was over 0.1 eV lower (about 14% of a typical barrier) in 24, and that much higher in 11. Only 10 of the lower ones were converged saddles that lead to the products, and those were at most 0.5 eV lower.", "As a test of the program alone, VASP made r²SCAN+rVV10 single points on the same structures for 1099 steps of smaller fragments without spin. Its barriers differed from our DFT code's by a mean 0.004 eV (0.6% of their mean size), and by at most 0.03."], "outcome": "The top is a saddle that was converged on DFT's forces, with a negative curvature along its mode. DFT relaxations from its two sides gave the structures before and after it. Those could stop at 0.05 eV/Å, so either may be a shelf and no true minimum.", "top_above_the_reactants_eV": {"rev-vdW-DF2": 0.29, "r²SCAN+rVV10": 0.25, "optB88-vdW": 0.34, "RPBE": 0.31, "range": "0.09 eV, 30% of their mean size (0.09 eV without RPBE)"}, "reaction_energy_eV": {"rev-vdW-DF2": -1.23, "r²SCAN+rVV10": -1.41, "optB88-vdW": -1.21, "RPBE": -1.15, "range": "0.26 eV, 21% of their mean size (0.20 eV without RPBE)", "signs": "agree"}, "rates": {"about": "By transition-state theory, at kT/h over the highest in free energy of the top and the two sides, with no tunnelling, diffusion or count of equivalent paths. Where two fragments meet, a constant is per site, and is to be multiplied by both coverages. The adsorbate's atoms vibrate harmonically on a rigid slab, with imaginary modes and those under 50 cm⁻¹ raised to that, which understates the entropy of what is loosely bound.", "°C": [200, 300, 400], "forward": {"rev-vdW-DF2_zero_point_change_to_the_top_eV": -0.16, "rev-vdW-DF2_prefactor_over_the_top_at_300_°C_per_s": "1.0e+13", "log10_rate_constant_per_s": {"rev-vdW-DF2": [11.5, 11.8, 12.1], "r²SCAN+rVV10": [12.0, 12.2, 12.4], "optB88-vdW": [11.0, 11.4, 11.7], "RPBE": [11.3, 11.7, 11.9], "range": [1.0, 0.8, 0.7], "range_without_RPBE": [1.0, 0.8, 0.7]}}, "backward": {"rev-vdW-DF2_zero_point_change_to_the_top_eV": -0.03, "rev-vdW-DF2_prefactor_over_the_top_at_300_°C_per_s": "1.1e+13", "log10_rate_constant_per_s": {"rev-vdW-DF2": [-3.0, -0.1, 1.9], "r²SCAN+rVV10": [-4.4, -1.3, 0.9], "optB88-vdW": [-3.3, -0.4, 1.7], "RPBE": [-2.3, 0.4, 2.3], "range": [2.1, 1.7, 1.4], "range_without_RPBE": [1.4, 1.2, 1.0]}}}, "in_rev-vdW-DF2": {"apart": {"(CH3)3CNH*": "N to 2 W", "(CH3)3CN*": "N to 3 W", "H*": "H to 3 W"}, "along_the_path": {"before": {"eV_against_the_top_on_the_structures_mesh": -0.3, "parting_N14–H15_Å": 1.03, "bonded": "N to 2 W"}, "top": {"eV_against_the_top_on_the_structures_mesh": 0.0, "parting_N14–H15_Å": 1.21, "bonded": "N to 3 W; H to 2 W"}, "after": {"eV_against_the_top_on_the_structures_mesh": -1.45, "parting_N14–H15_Å": 2.83, "bonded": "N to 3 W; H to 3 W"}}, "at_the_top": {"bonds_to_the_slab_Å": {"N14–W(s)": [2.09, 2.29, 2.35], "H15–W(s)": [2.05, 2.11]}, "own_bonds_Å": {"C1–C5": 1.53, "C5–C6": 1.53, "C5–C10": 1.53, "C5–N14": 1.52, "N14–H15": 1.21}, "bader_charge_e": -0.75, "bader_charges_e": {"C1": 0.01, "C5": 0.31, "C6": 0.01, "C10": 0.01, "N14": -1.2}, "work_function_eV": {"clean": 5.02, "with_it": 4.38}, "d_band_centre_of_the_bonded_atoms_when_clean_eV": 0.0, "largest_move_of_a_slab_atom_Å": 0.07, "wavenumbers_cm-1": "562i 41 60 88 166 218 235 266 289 292 350 370 466 484 596 694 785 861 905 906 934 1011 1014 1148 1208 1211 1343 1345 1372 1413 1418 1418 1423 1437 1444 1454 2917 2921 2929 2987 2989 2991 3005 3009 3018", "structure_Å": "C1 0.00 0.00 3.43; H2 0.08 -0.01 4.53; H3 0.76 -0.67 3.01; H4 0.21 1.02 3.08; C5 -1.41 -0.44 3.02; C6 -1.67 -1.88 3.46; H7 -2.68 -2.20 3.14; H8 -1.62 -1.94 4.56; H9 -0.93 -2.57 3.03; C10 -2.45 0.51 3.62; H11 -3.47 0.22 3.32; H12 -2.27 1.55 3.30; H13 -2.39 0.47 4.72; N14 -1.50 -0.38 1.50; H15 -2.52 0.24 1.29; W(s) -3.11 -1.27 0.04; W(s) -0.31 -1.28 0.04; W(s) -1.24 1.36 0.04"}}, "run_times": ["a search for a fragment's poses with the learned potential PET-MAD (79 atoms): 519 s on 16 vCPUs (AMD EPYC).", "a search for a step's saddles with the learned potential PET-MAD (79 atoms): 855 s on 16 vCPUs (AMD EPYC).", "rev-vdW-DF2 search for a saddle and its ends in our DFT code, with the learned potential PET-MAD choosing the steps (79 atoms): 1,350 s on 16 vCPUs (AMD EPYC).", "rev-vdW-DF2 relaxation of a slab in our DFT code (64 atoms): 78 s on 16 vCPUs (Intel Xeon).", "rev-vdW-DF2 single point on a slab in our DFT code, with a search for lower electronic states, 3 runs (64 to 79 atoms): 122 to 586 s each on 16 vCPUs (AMD EPYC, Intel Xeon).", "r²SCAN+rVV10 single point on a slab in our DFT code, with a search for lower electronic states, 2 runs (64 to 79 atoms): 151 to 194 s each on 16 vCPUs (AMD EPYC).", "optB88-vdW single point on a slab in our DFT code, with a search for lower electronic states, 2 runs (64 to 79 atoms): 45 to 56 s each on 16 vCPUs (AMD EPYC).", "RPBE single point on a slab in our DFT code, with a search for lower electronic states, 2 runs (64 to 79 atoms): 29 to 41 s each on 16 vCPUs (AMD EPYC).", "searches for saddles and their ends with a learned potential, and not DFT (79 atoms): 16 s on one shared H100.", "rev-vdW-DF2 force constants of an adsorbate by finite differences in our DFT code, 3 runs (79 atoms): 784 to 1,652 s each on 16 vCPUs (AMD EPYC, Intel Xeon)."]}